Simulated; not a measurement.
{"formula": "BaCoF5", "space_group": "P2_12_12_1", "property": "Bader charges", "method": {"name": "r²SCAN+U (U = 2.3 eV on Co), with Bader's analysis of the density", "program": "our DFT code", "known_error": "In our tests on over 100 crystals, our DFT code's and VASP's mean charges of an element differed by 0.01 e in the median, and by about 0.3 e at most, in perchlorates, where our DFT code's match a calculation with all the electrons."}, "notes": ["Sites are numbered by element in the order of the structure's list, and are given only where an element's atoms differ by 0.05 e or more.", "A Bader charge is not an oxidation state: in a salt it's usually smaller, and in an alloy it also counts how the atoms share the space.", "Our own script averages the atoms' charges, and gives any maximum of the density on a bond between two like atoms of a non-metal or metalloid to those atoms.", "The remaining notes are on the crystal's structure and ground state.", "In our tests on five chlorides and bromides, the gap in r²SCAN with a U was up to 1.5 eV too narrow. We have tested no fluoride, whose gap may be several eV too narrow.", "r²SCAN+U can choose the wrong magnetic order, or give one to a crystal that really has none."], "caution": "The crystal's structure or ground state is in some doubt; see the notes after the results.", "values": {"mean_charges_e": {"Ba": 1.77, "Co": 1.98, "F": -0.75}, "charges_of_unlike_sites_e": {"F1": -0.75, "F2": -0.72, "F3": -0.77, "F4": -0.77, "F5": -0.74}, "mean_basin_volumes_Å3": {"Ba": 23.0, "Co": 7.1, "F": 13.6}}, "structure": {"cell": {"a": 4.99, "b": 5.618, "c": 14.033}, "sites": [["Ba", "4a", 0.2191, 0.1483, 0.1605], ["Co", "4a", 0.1854, 0.1373, 0.4156], ["F", "4a", 0.011, 0.8705, 0.0047], ["F", "4a", 0.0348, 0.8942, 0.4847], ["F", "4a", 0.1108, 0.6406, 0.1741], ["F", "4a", 0.1574, 0.0886, 0.8289], ["F", "4a", 0.1816, 0.6118, 0.8437]], "relaxed_in": "r²SCAN+U (U = 2.3 eV on Co)", "starting_structure": "a guess, made by putting other elements into another crystal's structure, and relaxing or resizing it with learned potentials"}, "ground_state": {"method": "r²SCAN+U", "program": "our DFT code", "energy_above_hull_meV_per_atom": 0, "magnetic_order": "antiferromagnetic"}, "notes_on_the_results": {"notes": ["The remaining notes are on the crystal's structure and ground state.", "Learned potentials relaxed some other structures of this formula and put them higher, and DFT didn't calculate them, so one may still be lower."]}, "run_times": {"this_property": ["Our DFT code, r²SCAN+U single point with Bader charges (28 atoms, 100 k-points, spin-polarised): 2.5 min on 16 vCPUs (AMD EPYC)."]}}